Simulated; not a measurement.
{"kind": "the pinning of a ferroelectric domain wall by a point defect", "material": "Hf₀.₅Zr₀.₅O₂ (ordered, in planes that alternate along a)", "phase": "the polar orthorhombic phase (Pca2₁), with its long axis a, its polar and spacer layers of oxygen stacked along b, and its polar axis c. Its non-polar parent is taken as the cubic fluorite", "condition": "on its own relaxed lattice", "wall": "head-to-tail 90° wall on (011), a twin that exchanges b and c, by the operation (a,c,b)", "domains": "B is A under the operation (a,c,b) about a cation's site of the cubic fluorite. The tetragonal pattern is the oxygen columns' alternating shift along a.", "route": "As the wall moves, each oxygen stays within its own tetrahedron of cations.", "defect": "Y in place of Hf, with a charge of −1", "site": "at (0, 0, 0) of the non-polar parent's cell", "method": "Plane-wave PAW DFT at 0 K, with no applied field and no zero-point energy, in our DFT code, whose builds are named with the runs below. The main method is r²SCAN+rVV10, on whose forces the structures were relaxed. The periodic cell has 264 sites and two walls, and is 39 Å long. Its vectors are held at the clean cell's, midway through a step. The defect repeats every 8.9 Å along the wall, one to 75 Å², and every energy is for that area. A uniform background balances its charge, with no correction. Its images make a charged sheet, whose field can attract a wall that is more polarisable than a domain. One wall was put at 4 places, 3.6 Å apart. At each, the defect began on its own site, wherever the switching had carried that, and its diffusion wasn't searched. Deep in a domain the defect lies 12.2 Å or more from either wall. Each time DFT relaxed it, the learned potential PET-MAD then relaxed 11 shaken copies, and DFT tried the lowest other forms that it found, and those from the wall's other places, if any. PET-MAD also relaxed up to 10 starts each time with one nearby oxygen moved by about 1 Å. DFT tried up to three low forms from those, and any like forms from the other places, short of a hop, which lowered none of the structures. A wall's stated distance leaves out any slide or lean of under a fifth of a step. At its lowest place, the host's moves and any empty site count from a clean cell whose wall lies only about there, which can shift them by 0.1 Å or more. A climbing elastic band joins each place to the next. It began on the clean wall's path, and on another too where PET-MAD found a lower one from other orders of the moving rows. The values in r²SCAN, PBEsol, LDA and HSE06 are single points on the main method's structures, stretched to each one's own lattice, which tend to agree better than separate relaxations would. Our DFT code's energies are on a shifted 2×2×1 k-mesh, at a cutoff of 540 eV (510 in HSE06). Its search for lower electronic states was on for each of those points, which were closed shells, without spin.", "numerical_checks": "For 55 cases in AlN, GaN and ZnO, a cell of 1.5 or 2 times the area, with longer columns, changed 54 bindings by 0.012 eV on average (7% of their mean size, and 0.15 eV at most, though some under 0.04 eV rose by half or more), and one by 0.22 eV, or 46% (GaN's N vacancy with a charge of +3, which took another form in the wider cell). But the barrier through the defect, less the clean wall's, fell in 46 of the 47 that have one, on average by about 100% of its mean size, and in nine enough to change its sign. For three defects in PbTiO₃, at 2.25 times the area, those two changes were 27% and 87%. For six at HfO₂'s Pbca wall, at twice the area, they were 7% and 104%, and for a charged vacancy the second changed sign. At another of HfO₂'s (010) walls three bindings fell by 8 to 38%, most for a charged vacancy that had held the wall partway through a step. So barriers, and such bindings, hold only for the cell that is named. Other walls of fluorites, and the niobates, hadn't been compared so. In 16 cases VASP's bindings on the same structures differed by 4% on average. Three times as many shaken copies changed none of 15 defects in AlN, HfO₂ and PbTiO₃ by over 1 meV, but shakes can miss a lower form altogether. Only fluorites can have had such starts, and the method says if they did. ", "series": ["The head-to-tail 90° wall on (011), a twin that exchanges b and c, by the operation (a,c,b), moving so that each oxygen stays within its own tetrahedron of cations, in Hf₀.₅Zr₀.₅O₂ (ordered, in planes that alternate along a), on its own relaxed lattice, with a defect at (0, 0, 0) of the non-polar parent's cell, in a supercell of 264 sites, changing the defect", "The head-to-tail 90° wall on (011), a twin that exchanges b and c, by the operation (a,c,b), moving so that each oxygen stays within its own tetrahedron of cations, with Y in place of a cation, with a charge of −1, at (0, 0, 0) of the non-polar parent's cell, in a supercell of 264 sites, changing the crystal"], "lab_check": "No measured wall energy, barrier or binding energy was found for HfO₂ or ZrO₂, so these values are unchecked. Of the first twelve 180° walls calculated in Hf₀.₅Zr₀.₅O₂, the main method's lowest is the one that is locally Pbca, which is the one that has been imaged (PMC8814215). That is a weak test, since earlier calculations agree. A preprint's line scans find more La at two of HfO₂'s walls than in the domains (arXiv:2603.15041), and our mark, set beforehand, was that La paired with a vacancy binds by over 0.05 eV at more than half of the walls. It does so at four of the six that were calculated, one of them by only 0.07 eV, and the other two give no binding, since the vacancy hops. That too is weak, as it tests only a sign, and our rule for telling a hop was settled after those runs.", "doubts": ["Some of these results are doubtful; see the notes after them."], "frame": "The wall lies in the xy plane, with the domain A above it and B below, and a step moves it upwards, so that B grows. From the non-polar parent, A's cations are shifted against its anions towards +x, and B's towards −x, and at a 90° wall both towards +z as well. A row is a line of atoms along x.", "meanings": "The binding energy is how far the lowest of the wall's places lies below the defect deep in the domain that it prefers. It's about zero or negative for a defect that repels the wall. The highest climb is the largest rise from any place to a later one as the wall passes, where steps beyond those calculated are taken to have the clean barrier.", "binding_energy_eV": {"r²SCAN+rVV10": 0.072, "r²SCAN": 0.06, "PBEsol": 0.059, "LDA": 0.073, "HSE06": 0.058}, "energy_deep_in_B_less_that_deep_in_A_eV": {"r²SCAN+rVV10": 0.0, "r²SCAN": 0.0, "PBEsol": 0.001, "LDA": 0.001, "HSE06": 0.0}, "clean_wall's_barrier_eV": {"r²SCAN+rVV10": 0.067, "r²SCAN": 0.054, "PBEsol": 0.068, "LDA": 0.088, "HSE06": 0.041}, "barrier_of_the_step_through_the_defect_upwards_and_downwards_eV": {"r²SCAN+rVV10": [0.001, 0.203], "r²SCAN": [0.0, 0.19], "PBEsol": [0.004, 0.189], "LDA": [0.003, 0.196]}, "highest_climb_to_pass_the_defect_upwards_and_downwards_eV": {"r²SCAN+rVV10": [0.264, 0.336], "r²SCAN": [0.233, 0.293], "PBEsol": [0.249, 0.307], "LDA": [0.284, 0.357], "HSE06": [0.217, 0.274]}, "as_the_wall_passes": {"states": ["defect deep in A", "wall 5.7 Å below the defect", "top of band 1", "wall 1.2 Å below the defect", "top of band 2", "wall 1.5 Å above the defect", "top of band 3", "wall 5.1 Å above the defect", "defect deep in B"], "energies_eV": {"r²SCAN+rVV10": [0.0, 0.116, 0.264, 0.165, 0.166, -0.037, -0.006, -0.072, 0.0], "r²SCAN": [0.0, 0.101, 0.233, 0.163, 0.163, -0.027, -0.013, -0.06, 0.0], "PBEsol": [0.0, 0.096, 0.249, 0.155, 0.159, -0.03, 0.003, -0.059, 0.001], "LDA": [0.0, 0.111, 0.284, 0.142, 0.145, -0.05, 0.01, -0.073, 0.001], "HSE06": [0.0, 0.096, 0.217, 0.161, 0.159, -0.024, -0.024, -0.058, 0.0]}}, "in_r²SCAN+rVV10": {"clean_wall_energy_mJ_per_m2": 290, "single_domain": {"lattice_Å": {"a": 5.251, "b": 5.039, "c": 5.063}, "change_of_polarisation_as_the_wall_passes_by_Berry_phases_µC_per_cm2": 76.5}, "deep_in_A": {"Y in place of Hf": {"distances_to_the_nearest_counter_ions_Å": [2.15, 2.21, 2.26, 2.29, 2.3, 2.33, 2.34, 3.19], "Bader_charge": 2.24}, "furthest_move_of_a_host_atom": "O, by 0.17 Å"}, "deep_in_B": {"Y in place of Hf": {"distances_to_the_nearest_counter_ions_Å": [2.15, 2.21, 2.26, 2.29, 2.3, 2.33, 2.34, 3.2], "Bader_charge": 2.24}, "furthest_move_of_a_host_atom": "O, by 0.17 Å"}, "at_the_lowest_of_the_wall's_places": {"Y in place of Hf": {"distances_to_the_nearest_counter_ions_Å": [2.15, 2.21, 2.27, 2.29, 2.29, 2.32, 2.35, 3.16], "Bader_charge": 2.25}, "furthest_move_of_a_host_atom": "O, by 0.17 Å"}}, "from_the_last_filled_level_to_the_first_empty_one_on_the_k-mesh_deep_in_A_deep_in_B_and_at_the_lowest_place_eV": {"about": "The charged sheet bends the bands across this cell, which can narrow these by 1 eV or more, and in a squat cell its images can widen them. So they're neither the crystal's gap nor a lone defect's level.", "r²SCAN+rVV10": [4.43, 4.44, 4.49], "HSE06": [5.54, 5.53, 5.59], "with_the_walls_and_no_defect": {"r²SCAN+rVV10": 4.63, "HSE06": 5.75}}, "structure_in_r²SCAN+rVV10": {"about": "The atoms within 3.9 Å of the defect at the lowest of the wall's places, in Å from it.", "atoms": ["Y 0.000 0.000 0.000", "O -1.846 -0.890 -0.648", "O 1.700 -1.402 -0.163", "O -1.282 1.868 -0.168", "O 0.099 1.126 1.993", "O 0.657 0.628 -2.104", "O 1.915 1.314 0.092", "O -0.079 -1.598 1.721", "O 0.077 -1.995 -2.452", "Zr 1.780 2.353 -1.774", "Hf 3.451 -0.263 -0.101", "Zr -1.781 2.384 1.815", "Hf -0.132 -0.268 3.514", "Zr 1.656 2.626 1.716", "O -3.123 0.636 1.617", "Zr 1.703 -2.638 1.721", "O -1.180 -3.433 -0.180", "Hf -0.116 -0.277 -3.704", "Zr -1.934 -2.564 -1.886", "Hf -3.724 -0.283 -0.096", "Zr -1.911 2.684 -1.884", "Zr 1.783 -2.891 -1.750", "Zr -1.790 -2.858 1.797", "O 1.879 -0.945 3.255"]}, "notes_on_the_results": {"doubts": ["The potential steps by 0.17 V at the wall, and the periodic cell distorts that, which can move this charged defect's energies by about 0.08 eV.", "The lowest place is at an end of the range, so a deeper one may lie beyond it."]}, "run_times": ["r²SCAN+rVV10 relaxation of the unit cell in our DFT code, with starts or steps proposed by the learned potential PET-MAD, and its Berry phases (12 atoms): 67 s on 8 vCPUs (AMD EPYC).", "r²SCAN+rVV10 relaxations and elastic bands of a clean wall in our DFT code, with starts or steps proposed by the learned potential PET-MAD and a rough term for long-range fields (132 atoms): 2,234 s on 16 vCPUs (AMD EPYC).", "r²SCAN+rVV10 single points in our DFT code, with a search for lower electronic states, 3 runs (132 to 264 atoms): 2,261 to 4,698 s each on 16 vCPUs (AMD EPYC, Intel Xeon).", "r²SCAN+rVV10 relaxations and elastic bands of the clean wall in the defect's cell, in our DFT code, with starts or steps proposed by the learned potential PET-MAD (264 atoms): 5,645 s on 32 vCPUs (Intel Xeon).", "r²SCAN+rVV10 relaxations of the defect with the wall at one place, in our DFT code, with starts or steps proposed by the learned potential PET-MAD, 6 runs (264 atoms): 513 to 1,496 s each on 16 vCPUs (Intel Xeon).", "r²SCAN+rVV10 relaxations in our DFT code, where the defect's forms at the wall's places differed, from each other's (264 atoms): 3,251 s on 16 vCPUs (Intel Xeon).", "a search by the learned potential PET-MAD for forms of the defect with one anion moved far, and r²SCAN+rVV10 relaxations in our DFT code of any low ones, 6 runs: 89 to 461 s each on 16 vCPUs (AMD EPYC, Intel Xeon).", "r²SCAN+rVV10 elastic bands of one step of the wall, in our DFT code, with starts or steps proposed by the learned potential PET-MAD, 3 runs (264 atoms): 2,210 to 4,902 s each on 16 vCPUs (AMD EPYC, Intel Xeon).", "r²SCAN relaxation of the unit cell in our DFT code, with starts or steps proposed by the learned potential PET-MAD, and its Berry phases (12 atoms): 382 s on 8 vCPUs (Intel Xeon).", "r²SCAN single points in our DFT code, with a search for lower electronic states, 2 runs (264 atoms): 1,920 to 3,494 s each on 16 vCPUs (AMD EPYC, Intel Xeon).", "PBEsol relaxation of the unit cell in our DFT code, with starts or steps proposed by the learned potential PET-MAD, and its Berry phases (12 atoms): 91 s on 8 vCPUs (AMD EPYC).", "PBEsol single points in our DFT code, with a search for lower electronic states, 2 runs (264 atoms): 416 to 1,647 s each on 16 vCPUs (AMD EPYC, Intel Xeon).", "LDA relaxation of the unit cell in our DFT code, with starts or steps proposed by the learned potential PET-MAD, and its Berry phases (12 atoms): 161 s on 8 vCPUs (Intel Xeon).", "LDA single points in our DFT code, with a search for lower electronic states, 2 runs (264 atoms): 632 to 852 s each on 16 vCPUs (AMD EPYC, Intel Xeon).", "HSE06 relaxation of the unit cell in our DFT code, with starts or steps proposed by the learned potential PET-MAD (12 atoms): 289 s on 8 vCPUs (Intel Xeon).", "HSE06 single points in our DFT code, with a search for lower electronic states, 2 runs (264 atoms): 8,632 to 10,519 s each on 32 vCPUs (AMD EPYC, Intel Xeon)."]}